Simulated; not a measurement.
{"formula": "La4SiTe2Se", "space_group": "P2/m", "property": "orbital make-up of the electronic states", "method": {"name": "r²SCAN+rVV10, with Löwdin's projections of the states", "program": "our DFT code", "known_error": "In our tests on 61 crystals, our DFT code and VASP agreed within 0.05 eV on a centre and 1 point on a share nine times in ten, but another choice of orbitals often changes a share by 10 to 60% of itself, and typically moves a centre by 0.1 eV, or by 0.3 for an early metal's d and 0.7 for a metal's p."}, "notes": ["Our DFT code projects the states on free atoms' orbitals, made orthogonal by Löwdin's method, and our own script averages over energy, so counts and shares are approximate.", "A shell's centre is the mean energy of the middle 80% of its filled states, over all its element's atoms, and its marks are the means around their 10% and 90% points. Its count includes its share of the bonds, so a formally empty shell has one too.", "Energies are from the Fermi level, and states are counted down to −12 eV, or −17 for La 5d, Si 3p, Te 5s, Te 5p and Se 4p. A shell may have gaps between its marks, so its centre is a mean and needn't be a level. Weight in a distant band can pull a mark far out, and the centre too.", "Densities of states are of both spins, and are converged to about 5%, except beside narrow peaks and in dips. Those at the Fermi level are averaged over about 0.1 eV, so beside a steep edge they take in its tail.", "The rest of the states lies in shells that aren't named, such as most elements' outer s, or in no orbital, as between the atoms. Most metals' empty p shells aren't projected on, so their neighbours' counts and shares take in part of that weight.", "The d shell of La is wide enough to take in part of the neighbours' states, so its weight in the filled states and at the Fermi level can be too high.", "The f shell of La is empty in the free atom, so its count is mixed in from other states, and its weight in the filled states and at the Fermi level depends much on the projection.", "These states are calculated without spin–orbit coupling, which would split Se 4p and Te 5p."], "values": {"filled_shells": {"La 5d": {"electrons_per_atom": 2.1, "centre_eV": -2.76, "lower_mark_eV": null, "upper_mark_eV": -0.4}, "La 4f": {"electrons_per_atom": 0.2, "centre_eV": -2.08, "lower_mark_eV": -4.6, "upper_mark_eV": -0.2}, "Si 3p": {"electrons_per_atom": 3.0, "centre_eV": -1.49, "lower_mark_eV": -2.1, "upper_mark_eV": -1.1}, "Te 5s": {"electrons_per_atom": 1.6, "centre_eV": -11.87, "lower_mark_eV": -12.0, "upper_mark_eV": -11.8}, "Te 5p": {"electrons_per_atom": 4.4, "centre_eV": -3.57, "lower_mark_eV": -4.5, "upper_mark_eV": -2.8}, "Se 4p": {"electrons_per_atom": 4.5, "centre_eV": -4.25, "lower_mark_eV": -4.8, "upper_mark_eV": -3.4}}, "states_at_the_fermi_level_per_eV_per_atom": 0.44, "mean_states_per_eV_per_atom_in_ranges_from_the_fermi_level": {"−1.5 to 0 eV": 0.43, "−0.3 to 0 eV": 0.42, "0 to 0.3 eV": 0.43, "0 to 1.5 eV": 0.91}, "shares_at_the_fermi_level_percent": {"La 5d": 75, "La 4f": 11, "Te 5p": 4, "Si 3p": 3, "Se 4p": 1, "the rest": 4}, "states_at_the_fermi_level_per_eV_per_atom_of_its_element": {"La 5d": 0.67, "La 4f": 0.1, "Si 3p": 0.12, "Te 5s": 0.002, "Te 5p": 0.077, "Se 4p": 0.042}}, "structure": {"cell": {"a": 7.666, "b": 4.434, "c": 7.861, "beta": 109.05}, "sites": [["La", "2m", 0.2504, 0, 0.7746], ["La", "2n", 0.2358, 0.5, 0.2243], ["Si", "1a", 0, 0, 0], ["Te", "1f", 0, 0.5, 0.5], ["Te", "1g", 0.5, 0, 0.5], ["Se", "1e", 0.5, 0.5, 0]], "relaxed_in": "r²SCAN+rVV10", "starting_structure": "a calculated one from the Alexandria database"}, "ground_state": {"method": "r²SCAN+rVV10", "program": "our DFT code", "energy_above_hull_meV_per_atom": 1, "magnetic_order": "none"}, "notes_on_the_results": {"notes": ["Part of La 5d lies far down, among the s bands, which pull its lower mark down to −7.6 eV, so that isn't given as a value.", "Within 1.5 eV of the Fermi level the density of states, per eV and atom and averaged over about 0.1 eV, is highest (3.33) at the upper end of that range. Within 1.5 eV of the Fermi level it is lowest (0.085) at −0.90 eV."]}, "run_times": {"this_property": ["Our DFT code, r²SCAN+rVV10 single point with density of states (8 atoms, 200 k-points, 1,215-point k-mesh for the density of states): 37 s on 16 vCPUs (AMD EPYC)."]}}